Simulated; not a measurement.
{"formula": "MnIn2HfO6", "space_group": "R3", "property": "effective masses", "method": {"name": "r²SCAN+U without spin–orbit coupling or phonons, as the bare bands' conductivity masses, averaged over each edge's carriers at 300 K", "program": "The DFT code and BoltzTraP2 26.3.1"}, "notes": ["A carrier's mass is the harmonic mean over directions.", "The distance to the next band is the least at one k-point, among the states within 0.1 eV of the edge.", "The moments are held in their order, which a real crystal may have lost at 300 K. Another order, even of nearly the same energy, can halve or double a heavy mass.", "Values are capped at 50 mₑ. A heavier mass is only rough, and the interpolation's noise can make it far too light.", "These masses can depend strongly on the U, and with the same U two codes differed by a quarter in one of our tests. Real carriers in such a crystal may hop as small polarons, which are left out.", "The remaining notes are on the crystal's structure and ground state.", "In our tests on oxides of divalent Mn or Ni, the gap in r²SCAN with a U was mostly too narrow, by up to 1.8 eV.", "r²SCAN+U can choose the wrong magnetic order, or give one to a crystal that really has none."], "caution": "Some of these results are doubtful; see the notes after them.", "values": {"electron_mass_mₑ": 0.34, "electron_masses_by_direction_mₑ": {"in the ab plane": 0.33, "along c": 0.35}, "electron_density_of_states_mass_mₑ": 0.33, "effective_density_of_conduction_states_at_300_K_per_cm3": 4.7e+18, "distance_to_the_next_conduction_band_of_its_spin_eV": 1.76, "hole_mass_mₑ": 14, "hole_masses_by_direction_mₑ": {"in the ab plane": 9.7, "along c": "over 50"}, "hole_density_of_states_mass_mₑ": 14, "effective_density_of_valence_states_at_300_K_per_cm3": 1.3e+21, "distance_to_the_next_valence_band_of_its_spin_eV": 0.0}, "structure": {"cell": {"a": 5.455, "c": 14.554}, "sites": [["Mn", "3a", 0, 0, 0], ["In", "3a", 0, 0, 0.2176], ["In", "3a", 0, 0, 0.718], ["Hf", "3a", 0, 0, 0.5068], ["O", "9b", 0.0003, 0.71, 0.6082], ["O", "9b", 0.0183, 0.3653, 0.7789]], "relaxed_in": "r²SCAN+U (U = 1.7 eV on Mn)", "starting_structure": "a calculated one from the Alexandria database"}, "ground_state": {"method": "r²SCAN+U", "program": "dft", "energy_above_hull_meV_per_atom": 57, "magnetic_order": "antiferromagnetic"}, "notes_on_the_results": {"notes": ["Holes: 9.71 mₑ in the ab plane and 93 along c, with a harmonic mean of 13.8. Their density-of-states mass, with all bands and valleys, is 14.1 mₑ. Two bands of one spin meet at the edge, to within 5 meV.", "The magnetic cell is twice as large as the crystal's primitive cell. That folds the bands, so the next band can be the same one, brought from another wavevector."], "on_the_method": {"known_error": "We have no test on magnets or on bands as narrow as its holes', whose masses depend strongly on the functional and the U, and whose real carriers often hop as small polarons."}}, "run_times": {"this_property": ["r²SCAN+U single point with band energies, 7 runs (20 atoms, 196 k-points, spin-polarised): from 23 s (bands at 1 k-point) to 2.5 min (bands at 320 k-points) on 16 vCPUs, summing to 8.1 min.", "BoltzTraP2, band interpolation and Boltzmann transport (20 atoms, 6 bands, 279 irreducible k-points): 20 s on 4 vCPUs (AMD EPYC).", "Together these used 2.2 vCPU-hours."]}}